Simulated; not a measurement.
{"formula": "Rb2KCoH6", "space_group": "Fm-3m", "property": "spin–orbit splittings at the band edges", "method": {"name": "r²SCAN with spin–orbit coupling", "program": "dft", "known_error": "In our tests on 11 semiconductors with no atom heavier than tellurium, r²SCAN's split-off energies were typically 5% under the measured ones (in Carrier and Wei, arXiv:cond-mat/0403409), while its gaps are usually too narrow, and its spin splittings have had only one test against measurement (Sakano et al., arXiv:1205.3005)."}, "notes": ["The bands, and so the gap, were made self-consistent with spin–orbit coupling, with no atom moved.", "The crystal has an inversion, which with time reversal keeps every level twofold, so no band's spins are split.", "The remaining notes are on the crystal's structure and ground state.", "The gap in r²SCAN is typically 20 to 30% too narrow, by our tests."], "values": {"r²SCAN_gap_without_the_coupling_eV": 2.44, "r²SCAN_gap_with_the_coupling_eV": 2.38, "valence_top_at": "Γ", "conduction_bottom_at": "X", "valence_split_off_energy_eV": 0.096, "valence_spin_splitting_meV": 0, "valence_spin_splitting_coefficient_α_eV_Å": 0, "conduction_spin_splitting_meV": 0, "conduction_spin_splitting_coefficient_α_eV_Å": 0}, "structure": {"cell": {"a": 8.359}, "sites": [["Rb", "8c", 0.25, 0.25, 0.25], ["K", "4a", 0, 0, 0], ["Co", "4b", 0.5, 0.5, 0.5], ["H", "24e", 0.313, 0, 0]], "relaxed_in": "r²SCAN", "starting_structure": "a calculated one from the Alexandria database"}, "ground_state": {"method": "r²SCAN", "program": "dft", "energy_above_hull_meV_per_atom": 0, "magnetic_order": "none"}, "notes_on_the_results": {"notes": ["Without the coupling, the valence edge at Γ is a threefold level. With it, the edge there is twofold, counting spins, and a fourfold level lies 96 meV lower, which is the split-off energy. The coupling has the reverse of its sign in p orbitals, so papers often give this energy a minus sign.", "Without the coupling, the conduction edge isn't a threefold level that lies clear of the other bands, so it gets no split-off energy."]}, "run_times": {"this_property": ["r²SCAN+SOC single point with band energies (10 atoms, 4×4×4 k-mesh, with a search for the band edges over many further k-points): 4 s on 16 vCPUs (AMD EPYC)."]}}